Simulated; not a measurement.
{"formula": "BaZrGe2O7", "space_group": "C2", "property": "phonon spectrum", "method": {"name": "harmonic phonons by finite displacements in r²SCAN", "program": "The DFT code for the forces and phonopy 4.13 for the dynamical matrices, with our own scripts for the force constants, their interpolation and the sums", "known_error": "In our tests of r²SCAN on insulators without moments, the highest optical frequency at Γ, without any longitudinal shift, was typically 1.3% from the measured one (91 crystals) and the entropy at 298 K 1.2% (62), with nine in ten within about 6 and 4%, but one soft polar mode was 30% too low. Those tests had phonopy's usual interpolation, and not this one, which hasn't been tested against measurement. It's least sure for the softest sound waves, which it can make too stiff or too soft, and so for the displacements, above all in layers, chains or molecules."}, "notes": ["The force constants are from frozen waves at 6 distinct wavevectors, on a superlattice that is at least 9 Å across.", "The LO–TO splitting is from Born charges and ε∞ found by perturbation theory with r²SCAN.", "The optical frequencies at Γ are without the shift of the longitudinal modes.", "On a superlattice under 10 Å across the displacements may be off by 5% or more, since it has few of the long waves on which they rest.", "The sums over the modes are given whether or not the crystal survives to each temperature, and leave out anharmonicity and thermal expansion.", "An instability between the calculated wavevectors could be missed, as could a weak one to a uniform strain.", "The Debye temperature is that of a Debye spectrum with the same mean frequency, and can lie far from the usual one, which rests on the sound waves.", "Wavevectors q are in the reciprocal axes of the conventional cell. After ≡ comes the shortest equivalent one.", "The remaining notes are on the crystal's structure and ground state.", "The gap in r²SCAN is typically 20 to 30% too narrow, by our tests."], "structure": {"cell": {"a": 7.39, "b": 8.972, "c": 4.878, "beta": 98.95}, "sites": [["Ba", "2a", 0, 0, 0], ["Zr", "2a", 0, 0.587, 0], ["Ge", "4c", 0.2139, 0.2656, 0.433], ["O", "2b", 0, 0.1872, 0.5], ["O", "4c", 0.1349, 0.7664, 0.2594], ["O", "4c", 0.1669, 0.4296, 0.2391], ["O", "4c", 0.2057, 0.628, 0.7733]], "relaxed_in": "r²SCAN", "starting_structure": "a calculated one from the Alexandria database"}, "values": {"has_imaginary_modes": false, "highest_frequency_cm-1": 893, "optical_frequencies_at_gamma_cm-1": [47, 111, 120, 150, 158, 161, 194, 208, 209, 245, 267, 271, 299, 310, 324, 335, 337, 369, 382, 383, 447, 451, 498, 701, 715, 717, 747, 764, 839, 864], "highest_longitudinal_frequency_at_gamma_cm-1": 872, "frequencies_at_zone_boundary_cm-1": {"q = (1/2, 1/2, 0)": [49, 62, 95, 107, 113, 135, 148, 164, 173, 186, 208, 222, 242, 256, 279, 302, 306, 333, 342, 354, 363, 370, 406, 444, 476, 531, 701, 717, 736, 761, 831, 848, 871], "q = (1, 0, 1/2) ≡ (0, 1, 1/2)": [51, 63, 67, 113, 118, 120, 151, 170, 176, 189, 191, 236, 248, 248, 265, 273, 287, 303, 332, 375, 385, 395, 422, 439, 446, 498, 698, 715, 744, 762, 824, 844, 859], "q = (1, 0, 0) ≡ (0, 1, 0)": [58, 77, 110, 114, 129, 144, 155, 165, 183, 183, 212, 231, 240, 258, 282, 293, 311, 333, 338, 347, 366, 374, 396, 433, 461, 538, 687, 715, 761, 761, 818, 848, 884], "q = (1/2, 1/2, 1/2)": [64, 85, 92, 105, 115, 139, 146, 153, 189, 201, 211, 228, 236, 252, 272, 277, 296, 314, 340, 364, 388, 390, 418, 424, 472, 487, 701, 710, 739, 751, 830, 846, 872], "q = (0, 0, 1/2)": [70, 94, 110, 124, 135, 135, 156, 168, 174, 185, 219, 235, 246, 253, 267, 272, 295, 322, 351, 361, 372, 395, 401, 425, 479, 486, 708, 711, 736, 754, 831, 843, 893]}, "dispersion_cm-1": {"(ζ, 0, 0)": {"ζ = 0": [0, 0, 0, 51, 111, 121, 150, 158, 166, 194, 209, 213, 245, 267, 299, 303, 310, 335, 337, 357, 369, 383, 395, 447, 498, 517, 710, 715, 723, 764, 838, 852, 864], "ζ = 1/2*": [61, 70, 85, 102, 127, 141, 142, 159, 166, 187, 197, 225, 250, 254, 285, 301, 322, 332, 338, 355, 362, 375, 401, 436, 475, 535, 698, 719, 735, 765, 829, 849, 872], "ζ = 1": [58, 77, 110, 114, 129, 144, 155, 165, 183, 183, 212, 231, 240, 258, 282, 293, 311, 333, 338, 347, 366, 374, 396, 433, 461, 538, 687, 715, 761, 761, 818, 848, 884]}, "(0, ζ, 0)": {"ζ = 0": [0, 0, 0, 47, 114, 120, 150, 158, 161, 194, 208, 225, 245, 271, 293, 300, 310, 324, 337, 344, 377, 382, 396, 451, 487, 511, 701, 717, 747, 762, 833, 839, 865], "ζ = 1/2*": [46, 58, 78, 86, 126, 128, 153, 159, 169, 199, 202, 235, 241, 273, 275, 294, 312, 327, 341, 341, 376, 377, 395, 443, 473, 527, 694, 717, 753, 761, 825, 843, 874], "ζ = 1": [58, 77, 110, 114, 129, 144, 155, 165, 183, 183, 212, 231, 240, 258, 282, 293, 311, 333, 338, 347, 366, 374, 396, 433, 461, 538, 687, 715, 761, 761, 818, 848, 884]}, "(0, 0, ζ)": {"ζ = 0": [0, 0, 0, 55, 111, 120, 151, 158, 162, 194, 209, 222, 267, 271, 299, 308, 313, 325, 335, 360, 369, 383, 387, 447, 451, 498, 715, 715, 728, 764, 839, 864, 867], "ζ = 1/4*": [56, 62, 74, 102, 122, 135, 145, 156, 169, 194, 212, 219, 261, 274, 277, 294, 303, 319, 348, 357, 375, 387, 393, 433, 466, 493, 710, 715, 731, 759, 835, 849, 886], "ζ = 1/2": [70, 94, 110, 124, 135, 135, 156, 168, 174, 185, 219, 235, 246, 253, 267, 272, 295, 322, 351, 361, 372, 395, 401, 425, 479, 486, 708, 711, 736, 754, 831, 843, 893]}}, "density_of_states": {"bin_width_cm-1": 50, "percent_of_modes": [1, 9, 11, 10, 9, 10, 8, 10, 5, 4, 2, 0, 0, 1, 8, 3, 6, 3]}, "mean_frequency_cm-1": 367, "mean_frequency_by_element_cm-1": {"Ba": 114, "Zr": 225, "Ge": 300, "O": 443}, "debye_temperature_of_the_mean_frequency_K": 705, "widest_gap_cm-1": 149, "branch_groups": [{"branches": 26, "range_cm-1": [0, 538], "kinetic_energy_percent": {"O": 57, "Ge": 20, "Ba": 12, "Zr": 11}}, {"branches": 4, "range_cm-1": [687, 767], "kinetic_energy_percent": {"O": 87, "Ge": 13}}, {"branches": 3, "range_cm-1": [817, 893], "kinetic_energy_percent": {"O": 93}}], "zero_point_energy_meV_per_atom": 68.3, "vibrational_free_energy_meV_per_atom": {"50 K": 68, "100 K": 66, "200 K": 56, "298 K": 39, "600 K": -51, "1000 K": -224}, "vibrational_entropy_J_per_K_mol_atoms": {"50 K": 1.6, "100 K": 5.5, "200 K": 13.7, "298 K": 20.5, "600 K": 35.3, "1000 K": 47.4}, "isochoric_heat_capacity_J_per_K_mol_atoms": {"50 K": 3.3, "100 K": 8.5, "200 K": 15.2, "298 K": 18.8, "600 K": 22.9, "1000 K": 24.1}, "isochoric_specific_heat_at_298_K_J_per_g_K": 0.426, "mean_on_site_force_constant_N_per_m": {"Ba": 143, "Zr": 347, "Ge": 563, "O": 241}, "rms_displacement_along_one_axis_at_298_K_Å": {"Ba": 0.09, "Zr": 0.066, "Ge": 0.067, "O": 0.095}, "rms_displacement_along_one_axis_at_0_K_Å": {"Ba": 0.037, "Zr": 0.033, "Ge": 0.035, "O": 0.059}, "rms_displacement_by_axis_at_298_K_Å": {"Ba": {"a": 0.085, "b": 0.078, "c": 0.11}, "Zr": {"a": 0.062, "b": 0.066, "c": 0.067}, "Ge": {"a": 0.065, "b": 0.071, "c": 0.064}, "O": {"a": 0.096, "b": 0.093, "c": 0.096}}}, "ground_state": {"method": "r²SCAN", "program": "dft", "energy_above_hull_meV_per_atom": 49, "magnetic_order": "none"}, "notes_on_the_results": {"notes": ["For the interpolation, each force constant, apart from the dipoles' part, which is summed by Ewald's method, is shared among its pair's periodic images, with weights that fall as the seventh power of their distance, and the shares are then adjusted to meet Born and Huang's conditions of rotational invariance and zero stress. That leaves the modes at the superlattice's own wavevectors as they were calculated.", "The zone's boundary is listed only where a wave doubles the cell. The softest mode there has 30% of its kinetic energy on Ba, 25% on O, 23% on Ge and 22% on Zr. O moves furthest.", "The dispersion's lines are in the reciprocal axes of the conventional cell, and run from Γ up to the wave that doubles the primitive cell. A point with * is interpolated, which is least sure for the lowest branches, and can make a real mode imaginary, or an imaginary one real. At ζ = 0 the longitudinal modes have their shift for that direction. On a superlattice under 10 Å across, a low mode with * can be off by half or more, as one was in our test of HfVGe."]}, "run_times": {"this_property": ["r²SCAN single point, 155 runs: from 16 s (11 atoms, 64 k-points) to 63 s (22 atoms, 32 k-points) on 4 vCPUs (Intel Xeon), summing to 90 min.", "r²SCAN DFPT permittivity and Born charges with their ground state (11 atoms, 64 k-points, further k-points of its own for the field's response): 19 s on 16 vCPUs (Intel Xeon).", "phonopy, phonon spectrum and thermal properties from given force constants (11 atoms): 7 s on 4 vCPUs (Intel Xeon).", "phonopy, phonon spectrum and thermal properties from given force constants (11 atoms): 18 s on 1 vCPU (Intel Xeon).", "phonopy, phonon density of states from given force constants (11 atoms): 6 s on 1 vCPU (Intel Xeon).", "phonopy, phonon dispersion from given force constants (11 atoms): 1 s on 1 vCPU (Intel Xeon).", "Together these used 6.1 vCPU-hours."]}}